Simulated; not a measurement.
{"formula": "RbAg2FeF8", "space_group": "P-1", "property": "band gap", "method": {"name": "HSE06, without phonons or spin–orbit coupling", "program": "dft", "known_error": "In our tests on 44 magnetic insulators of 3d metals, HSE06 missed the measured gap, mostly an edge of absorption, by 0.7 eV on average, and was usually too wide."}, "notes": ["Whether the gap is direct is judged in the zone of the magnetic cell, which is twice as large as the crystal's primitive cell and folds its bands.", "Excitations within a partly filled d shell can absorb light far below this gap.", "The remaining notes are on the crystal's structure and ground state.", "r²SCAN+U can choose the wrong magnetic order, or give one to a crystal that really has none."], "caution": "The crystal's structure or ground state is in some doubt; see the notes after the results.", "structure": {"cell": {"a": 4.897, "b": 5.053, "c": 7.696, "alpha": 94.37, "beta": 88.53, "gamma": 86.69}, "sites": [["Rb", "1a", 0, 0, 0], ["Ag", "2i", 0.4619, 0.4791, 0.7201], ["Fe", "1b", 0, 0, 0.5], ["F", "2i", 0.1752, 0.7823, 0.3054], ["F", "2i", 0.147, 0.7699, 0.6673], ["F", "2i", 0.3087, 0.2262, 0.5201], ["F", "2i", 0.5657, 0.7207, -0.0773]], "relaxed_in": "r²SCAN+U (U = 2.5 eV on Fe)", "starting_structure": "a calculated one from the Alexandria database"}, "values": {"band_gap_eV": 2.73, "gap_type": "indirect", "least_direct_gap_eV": 2.9, "sizes_of_the_largest_moments_within_atomic_spheres_μB": {"Fe": 4.09, "Ag": 0.57, "F": 0.17}}, "ground_state": {"method": "r²SCAN+U", "program": "dft", "energy_above_hull_meV_per_atom": 69, "band_gap_eV": 1.04, "magnetic_order": "antiferromagnetic"}, "notes_on_the_results": {"notes": ["The remaining notes are on the crystal's structure and ground state.", "The crystal's relaxation moved far from the starting structure."]}, "run_times": {"this_property": ["HSE06 single point with band energies (24 atoms, 18 k-points, bands at 7 k-points, spin-polarised): 71 s on 16 vCPUs (Intel Xeon)."]}}